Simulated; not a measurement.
{"title": "A matched pair for the selective deposition of Ru: Ru(tmm)(CO)₃, with no inhibitor, on Ru(0001) and on Al₂O₃", "precursor": "Ru(tmm)(CO)₃ [tricarbonyl(trimethylenemethane)ruthenium]", "co-reactant": "H₂ [hydrogen]", "series": ["Selective deposition: each precursor, with no inhibitor, on two surfaces. The first is bare Ru(0001), and the second is amorphous Al₂O₃ with 7.2 OH per nm²", "Selective deposition: Ru(tmm)(CO)₃ [tricarbonyl(trimethylenemethane)ruthenium], with no inhibitor, on two surfaces. The first is bare Ru(0001), and the second is each member in turn"], "method": "Plane-wave PAW DFT, on periodic slabs. Learned potentials quenched any glass and proposed the poses and paths, and r²SCAN+rVV10 refined the lowest, so it gives the structures, bond lengths and charges. The other functionals' energies are single points on those structures, with hybrids only where the slab has a gap. A lower pose or path may exist, and only a few sorts of first reaction were searched.", "known_errors": "Such calculations failed our test of whether they predict a measured selectivity. A kinetic rule, which we fixed beforehand, turned their energies into a call of growth on one surface, on the other, or with no selectivity. It was right for 22 of 50 published cases (44%), where always saying “no selectivity” is right for 25. Of the 25 selective cases it got 6 and had 3 backwards, and it called 9 of the other 25 selective. Where all the functionals agreed it was right for 19 of 38. On 24 further cases it got 11, as does that same guess. This tests the slabs, the energies and that rule together, and says nothing of any one energy's accuracy. The simpler comparisons of rates that are given here weren't tested themselves, and neither they nor the methods' agreement should be read as a forecast of whether or where a film grows. Each surface is one small, ideal patch, which is taken to stay as it is. A rate is that of the most reactive site that was found, however scarce, so a face with few such sites can seem as reactive as one with many. Steps, grain boundaries, dirt, later reactions, the precursor's decomposition in the gas and the growth of nuclei are left out, so a ratio of first steps' rates isn't a film's selectivity. This method's transition states missed our check against measurements: r²SCAN+rVV10 put 18 of 19, mostly of small molecules on silicon and metals, lower against the gas than experiments do, and was off by 0.38 eV on average (76% of their mean size, or 3.7 decades in a rate at 250 °C), and rev-vdW-DF2 by 0.30 eV (59%). A second check judged r²SCAN+rVV10's mean errors by pass marks that we fixed beforehand. Its measurements are mostly of small molecules, and its desorptions mostly of weakly bound ones, near 200 K. The 55 free-energy barriers to desorption from metals were 22% off, mostly too high, which passes, but is no better than guessing one value for all (rev-vdW-DF2 was 30% off, mostly too low, and misses). Without Au and Ag r²SCAN+rVV10's error is 32%, which would miss. The 31 on bare oxides and graphite were 18% off, which passes (rev-vdW-DF2 was 29% off, and misses). The 20 prefactors of desorption were 1.5 decades off, mostly too high, which only just passes, but is no better than guessing one value for all. The 16 free-energy barriers to a first reaction on metals were 26% off, mostly too low, which misses (rev-vdW-DF2 was 26% off, mostly too low, and misses). The 14 free-energy barriers to a layer's decomposition on metals were 51% off, mostly too high, which misses, and is no better than guessing one value for all (rev-vdW-DF2 was 50% off, and misses). The worst was four times too high, in a perfect layer that left its fragments no free site, and 3 more layers gave no value. The 10 chances that a precursor reacts at a collision were 4.2 decades off, too high in 8, which misses, and is no better than guessing one value for all (rev-vdW-DF2 was 4.0 decades off, too high in 8, and misses). About half of those references are our estimates from the dose that saturates a face, whereas the calculation is for its best site. The 12 chances that H₂ or CH₄ reacts at a collision with a metal were 1.6 decades off, too high in 12, which passes (rev-vdW-DF2 was 1.0 decades off, too high in 10, and passes). The 43 full layers' densities were 27% off, which misses. On metals the outcome was right for 42 of 43 molecules that react on heating, and 18 of 27 that leave whole, which misses. Another 5 of its slowest cases hadn't ended. No rate was checked for a precursor of Mo, Ru or Hf, on a native oxide, or for any precursor on a layer. The Al₂O₃ slab isn't in its lowest form. The values here count from the slab as it was prepared, unless they say otherwise.", "definitions": "Energies are electronic ones, in eV, with no zero-point term. A binding energy, a top and a reaction energy count from the surface and the molecule apart, and are negative where they lie lower. A reaction's top is its highest saddle, or what stands in for one, and its products may lie higher still. Its barrier is that top above the whole molecule's bound state, as it's given. No barrier was searched between that state and the gas or a path's start, so the desorption barrier is taken as the binding's size. A reaction's values are those of the site where its path was followed, and its product may lie lower at another. A table of the fastest reaction's rates takes each method's own fastest at each temperature. A star marks what is bound to the surface, and ·H a molecule or ligand that has taken up a hydrogen.", "rates": {"about": "Rates are by transition-state theory, from each named method's energies on r²SCAN+rVV10's structures, with a value for each temperature. The spread is the range of the methods' logarithms. rev-vdW-DF2 and optB88-vdW are close kin, so their agreement shows little. Gases are ideal, with their translation, rigid rotation, symmetry number and spin. Calculated vibrations are r²SCAN+rVV10's harmonic ones, of the whole molecule and of the surface's light atoms that it engages. A small imaginary one counts as real, and any under 50 cm⁻¹ is raised to that. Estimated vibrations come from a rule of ours, which turns a gas's rigid motions into soft vibrations and is fitted to calculated ones, so their prefactors are only typical ones. On 919 calculated states, most of them outside that fit, it misses the free energy's thermal part by 12% on average (about 13-fold in a rate at 280 °C), and by far more with bulky ligands, so it's shifted to match a like calculated state where there is one. Every site is taken to cover 0.2 nm², to match the calculated one, to ignore its neighbours and to trap each molecule that strikes it while it's empty. Desorption follows from that by detailed balance. “At once” marks a constant over kT/h, about 10¹³ s⁻¹, where this theory fails and no spread is given. A reaction's rate is how fast an unreacted site is converted for good, if that were its only reaction. A product can fall back until its by-product leaves, or until a further step uses it up, which is assumed to take a second. Only the time that a site spends unreacted is counted, so a rate can exceed that step's. An H atom that splits off an arriving molecule on a metal is assumed not to return. The rate includes the wait for a molecule, so it can't exceed the collisions, and methods that all reach that limit may still differ on the barrier. Tunnelling, other conformers and a weakly bound molecule's free gliding are left out, so the spread isn't the whole error. These are single steps on an ideal face, and not rates of growth.", "celsius": [150, 250, 350], "pressures_Pa": {"co-reactant": 100}}, "surfaces": {"Ru(0001)": {"is": "bare Ru(0001)", "work_function_eV": {"r²SCAN+rVV10": 5.15}}, "Al₂O₃": {"is": "amorphous Al₂O₃ with 7.2 OH per nm²", "note": "This is one patch of 1.1 nm² of one glass, whose sites differ from each other and from other patches'.", "slab's_band_edges_from_the_vacuum_eV": {"r²SCAN+rVV10": {"highest_filled": -6.72, "lowest_empty": -2.14}, "HSE06-D3(BJ)": {"lowest_empty": -1.92}}}}, "precursor_on_the_clean_surfaces": {"Ru(0001)": {"cell": "1.01 nm², 64 atoms before the gas, 3×3 k-points and 540 eV", "doubts": ["Some of these results are doubtful; see the notes after them."], "whole_molecule": {"held_by": "10 bonds between its C and the face's Ru, 3 bonds between its Ru and the face's Ru and 1 bond between its O and the face's Ru", "shortest_distances_Å": {"its C to the face's Ru": 2.0, "its Ru to the face's Ru": 2.66, "its O to the face's Ru": 2.19}, "its_most_stretched_bond": "Ru–C, by 61%", "bader_charge_of_the_bound_molecule_e": -1.39, "binding_energy_eV": {"r²SCAN+rVV10": -4.17, "rev-vdW-DF2": -3.54, "optB88-vdW": -3.2, "spread": "0.97 eV (23%)"}, "vibrations": "calculated", "desorption": {"log10_prefactor_per_second_at_250_C": 18.9, "log10_rate_constant_per_second": {"r²SCAN+rVV10": [-32.3, -22.5, -15.8], "rev-vdW-DF2": [-24.7, -16.3, -10.7], "optB88-vdW": [-20.7, -13.1, -8.0], "spread": [11.6, 9.4, 7.8]}}}, "fastest_reaction_by_r²SCAN+rVV10_at_250_C": {"equation": "Ru(tmm)(CO)₃ → C₇H₅O₃Ru* + H*, by C–H scission", "doubts": ["Its top is the highest structure on the lowest way through all that DFT's search calculated, and may be no true saddle.", "Some of these results are doubtful; see the notes after them."], "sort": "scission of one of its C–H bonds", "lengths_at_its_top_Å": {"C–H, parting": 1.57}, "bader_charge_of_the_gas's_atoms_at_its_end_e": -1.74, "vibrations": "calculated", "log10_prefactor_per_second_at_250_C": 13.1, "notes_on_the_results": {"doubts": ["An approximate top stands in for its transition state, so its rate is rough."]}}, "other_reactions": [{"equation": "Ru(tmm)(CO)₃ → Ru(tmm)(CO)₂* + CO*", "doubts": ["Some of these results are doubtful; see the notes after them."], "notes_on_the_results": {"doubts": ["At 250 °C its product mostly falls back.", "Its top has no imaginary vibration among the atoms that were moved, so it's very flat, or needs more of the face to move.", "Its reaction energy is that of a lower form of the product, to which no way was calculated."]}}], "notes_on_the_results": {"doubts": ["The bound molecule has a bond far longer than in the gas (Ru–C, by 61%), so it's only loosely called whole. Its binding, and the barriers that count from it, are those of a molecule that has already opened or partly come apart."]}}, "Al₂O₃": {"cell": "1.11 nm², 111 atoms before the gas, 1×1 k-points and 540 eV", "whole_molecule": {"held_by": "1 bond between its O and the face's Al", "shortest_distances_Å": {"its O to the face's Al": 2.36}, "bader_charge_of_the_bound_molecule_e": 0.01, "binding_energy_eV": {"r²SCAN+rVV10": -0.78, "rev-vdW-DF2": -0.67, "optB88-vdW": -0.9, "HSE06-D3(BJ)": -0.84, "ωB97M-V": -0.81, "spread": "0.23 eV (29%)"}, "vibrations": "calculated", "desorption": {"log10_prefactor_per_second_at_250_C": 17.4, "log10_rate_constant_per_second": {"r²SCAN+rVV10": [9.4, 11.0, 12.0], "rev-vdW-DF2": [10.7, 12.0, 12.9], "optB88-vdW": [8.0, 9.8, 11.0], "HSE06-D3(BJ)": [8.8, 10.4, 11.5], "ωB97M-V": [9.1, 10.7, 11.8], "spread": [2.7, 2.2, 1.9]}}}, "fastest_reaction_by_r²SCAN+rVV10_at_250_C": {"equation": "O–H* + Ru(tmm)(CO)₃ → O–Ru(CO)₃(tmm·H)* (one of its paths)", "sort": "addition of the face's O–H to its tmm ligand and its Ru", "lengths_at_its_top_Å": {"O–H, parting": 1.19, "H–C, forming": 1.5, "Ru–O, forming": 2.18}, "bader_charge_of_the_gas's_atoms_at_its_end_e": 0.59, "vibrations": "calculated", "log10_prefactor_per_second_at_250_C": 11.8, "notes_on_the_results": {"doubts": ["A neighbouring proton served, and at the path's end its group hasn't got the reacting group's own in return."]}}, "other_reactions": [{"equation": "O–H* + Ru(tmm)(CO)₃ → O–Ru(CO)₃(tmm·H)* (one of its paths)", "doubts": ["Some of these results are doubtful; see the notes after them."], "notes_on_the_results": {"doubts": ["At 250 °C its product mostly falls back.", "A path with a saddle 0.27 eV lower was passed over, for its poorer product or its other stages.", "Its reaction energy is that of a lower form of the product, to which no way was calculated."]}}, {"equation": "Ru(tmm)(CO)₃ → Ru(tmm)(CO)₂* + CO", "r²SCAN+rVV10": {"reaction_energy_with_the_by_product_in_the_gas_eV": 0.58}, "notes_on_the_results": {"doubts": ["A path with a saddle 0.58 eV lower was passed over, for its poorer product or its other stages."]}}]}}, "co_reactant_on_the_clean_surface": {"Ru(0001)": {"cell": "1.01 nm², 64 atoms before the gas, 3×3 k-points and 510 eV", "doubts": ["Some of these results are doubtful; see the notes after them."], "whole_molecule": {"held_by": "2 bonds between its H and the face's Ru", "shortest_distances_Å": {"its H to the face's Ru": 1.7}, "its_most_stretched_bond": "H–H, by 28%", "bader_charge_of_the_bound_molecule_e": -0.07, "binding_energy_eV": {"r²SCAN+rVV10": -0.68, "rev-vdW-DF2": -0.51, "optB88-vdW": -0.43, "spread": "0.25 eV (37%)"}, "vibrations": "calculated", "desorption": {"log10_prefactor_per_second_at_250_C": 14.7, "log10_rate_constant_per_second": {"r²SCAN+rVV10": [7.1, 8.5, 9.5], "rev-vdW-DF2": [9.1, 10.2, 10.9], "optB88-vdW": [11.0, 11.6]}}}, "fastest_reaction_by_r²SCAN+rVV10_at_250_C": {"equation": "H₂ → H* + H*", "doubts": ["Some of these results are doubtful; see the notes after them."], "sort": "scission of its H–H bond", "lengths_at_its_top_Å": {"H–H, parting": 1.17}, "bader_charge_of_the_gas's_atoms_at_its_end_e": -0.56, "barrier_eV": {"r²SCAN+rVV10": 0.02, "rev-vdW-DF2": 0.03, "optB88-vdW": 0.04, "spread": "0.02 eV"}, "top_eV": {"r²SCAN+rVV10": -0.66, "rev-vdW-DF2": -0.48, "optB88-vdW": -0.38, "spread": "0.28 eV (42%)"}, "reaction_energy_eV": {"r²SCAN+rVV10": -1.38, "rev-vdW-DF2": -1.17, "optB88-vdW": -1.04, "spread": "0.34 eV (25%)"}, "vibrations": "calculated", "notes_on_the_results": {"doubts": ["By r²SCAN+rVV10 at 250 °C its H could return within a second, so its rate holds only if that H is carried off."]}}, "log10_rate_of_the_fastest_reaction_per_site_per_second": {"r²SCAN+rVV10": [6.3, 6.2, 6.2], "rev-vdW-DF2": [6.3, 6.2, 6.2], "optB88-vdW": [6.3, 6.2, 6.2], "spread": [0.0, 0.0, 0.0]}, "notes_on_the_results": {"doubts": ["The bound molecule has a bond far longer than in the gas (H–H, by 28%), so it's only loosely called whole."]}}}, "co_reactant_on_what_the_precursor_leaves_at_250_C": {"Al₂O₃": {"cell": "1.11 nm², 128 atoms before the gas, 1×1 k-points and 540 eV", "doubts": ["Some of these results are doubtful; see the notes after them."], "whole_molecule": {"held_by": "no bond or hydrogen bond, going by distances", "shortest_distances_Å": {"its H to the face's H": 2.23}, "bader_charge_of_the_bound_molecule_e": 0.0, "binding_energy_eV": {"r²SCAN+rVV10": -0.12, "rev-vdW-DF2": -0.12, "optB88-vdW": -0.16, "HSE06-D3(BJ)": -0.14, "ωB97M-V": -0.13, "spread": "0.04 eV (33%)"}, "vibrations": "calculated", "desorption": {"log10_prefactor_per_second_at_250_C": 13.1, "log10_rate_constant_per_second": {"r²SCAN+rVV10": [12.8, 12.8, 12.9], "rev-vdW-DF2": [12.7, 12.8, 12.8], "optB88-vdW": [12.3, 12.4, 12.5], "HSE06-D3(BJ)": [12.4, 12.6, 12.7], "ωB97M-V": [12.6, 12.7, 12.8], "spread": [0.5, 0.4, 0.4]}}}, "fastest_reaction_by_r²SCAN+rVV10_at_250_C": {"equation": "Ru(CO)₃(tmm·H)* + H₂ → Ru(CO)₂(tmm·H)(H₂)* + CO", "doubts": ["Some of these results are doubtful; see the notes after them."], "sort": "displacement of the fragment's CO", "lengths_at_its_top_Å": {"Ru–C, parting": 4.48, "Ru–H, forming": 2.88}, "barrier_eV": {"r²SCAN+rVV10": 1.52, "rev-vdW-DF2": 1.44, "optB88-vdW": 1.39, "HSE06-D3(BJ)": 1.39, "ωB97M-V": 1.26, "spread": "0.26 eV (17%)"}, "desorption_barrier_of_the_by_product_eV": {"r²SCAN+rVV10": 0.22, "rev-vdW-DF2": 0.17, "optB88-vdW": 0.25, "HSE06-D3(BJ)": 0.23, "ωB97M-V": 0.25, "spread": "0.08 eV (36%)"}, "vibrations": "calculated and estimated", "log10_prefactor_per_second_at_250_C": 14.4, "notes_on_the_results": {"doubts": ["A stretch of its way has no located saddle, and a higher one may lie there.", "One of its bonds parts where no saddle was located, so its saddle is that of another stage.", "Its saddle is very loose, or another motion's.", "A path with a saddle 0.13 eV lower was passed over, for its poorer product or its other stages."]}}, "log10_rate_of_the_fastest_reaction_per_site_per_second": {"rev-vdW-DF2": [-9.1, -6.0, -3.9], "optB88-vdW": [-8.3, -5.4, -3.5], "HSE06-D3(BJ)": [-8.3, -5.3, -3.3], "ωB97M-V": [-6.9, -4.2, -2.4]}, "other_reactions": [{"equation": "Ru(CO)₃(tmm·H)* + H₂ → RuH(CO)₃* + tmm·H₂"}], "notes_on_the_results": {"doubts": ["D3's coefficients for Ru switch near these structures, by a step of about 0.09 eV for each such atom, so HSE06-D3(BJ)'s values are less sure."]}}}, "comparison": {"about": "These are calculated steps on ideal slabs, and no forecast of whether or where a film grows, even where the methods agree. A rule that we built on such steps called 22 of 50 published cases of selective deposition rightly (44%), where always saying “no selectivity” gets 25. What follows comes from the same states as the rates above. The precursor's uptake is how often an empty site gains it for at least a second. Where the bound molecule stays that long, every collision is assumed to count, less any that a calculated saddle before that state turns back. Otherwise it's the collisions times the chance of its likeliest reaction that leaves its central atom there. It has a range where a product can fall back or carry that atom off, or where the whole molecule, if it ignored its neighbours, would fill most sites but leaves within a second, as the further step that uses that state up takes a second or no time. Where r²SCAN+rVV10 has a by-product leave within that second, its calculated exit is the further step, and gives no range.", "log10_of_the_precursor's_uptake_on_Ru(0001)_over_that_on_Al₂O₃": {"r²SCAN+rVV10": ["8.6 to 10.9", "8.0 to 10.0", "7.6 to 10.6"], "rev-vdW-DF2": ["9.8 to 13.6", "9.0 to 12.2", "8.5 to 12.0"], "optB88-vdW": ["6.6 to 9.9", "6.4 to 9.1", "6.3 to 9.5"], "spread": [3.7, 3.1, 2.5]}, "at_250_C": "By r²SCAN+rVV10, on Ru(0001) the precursor binds by 4.2 eV and stays, and is assumed to be taken up at every collision, which is an upper limit, as any barrier on its way in is left out. On Ru(0001) its bound state already has a bond far longer than in the gas, and so is partly reacted. On Al₂O₃ the precursor is taken up by reacting (O–H* + Ru(tmm)(CO)₃ → O–Ru(CO)₃(tmm·H)* (one of its paths)), at about 10^-6 s⁻¹, or at about 10^-4 s⁻¹ if the product of another path (O–H* + Ru(tmm)(CO)₃ → O–Ru(CO)₃(tmm·H)* (one of its paths)), which can fall back, is used up at once. Its calculated uptake is at least tenfold faster on Ru(0001) by all 3 methods."}}